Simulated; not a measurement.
{"formula": "Ti4Ni3Rh", "space_group": "R-3m", "property": "relaxed structure and formation energy", "method": {"name": "r²SCAN", "program": "dft", "known_error": "On magnetic metals in our tests, it missed measured formation enthalpies by 0.08 eV per atom and volumes by 2% on average. Its competing phases and elements may have used any of our builds. Put on one zero, their energies agreed within 0.13 meV per atom in nine of ten, but about one magnetic run in fifty ended in another state."}, "notes": ["A learned potential took the relaxation's first steps, and DFT finished it. No distortion of lower symmetry was looked for, except any that an order of spins or orbitals brings, so the crystal may be unstable against one.", "The hull is built from a list of measured and predicted phases of these elements, in the same method. Most of those were relaxed by a learned potential and then loosely by DFT, which in a few left the potential's cell as it was.", "In our tests the cohesive energies of 22 transition metals missed by 0.4 eV per atom on average, and a compound carries its elements' errors in proportion.", "The states at the Fermi level are averaged over about 0.1 eV.", "A label such as Ti1 counts that element's sites, in the structure's order.", "The formation energy is relative to ω-Ti (lower in r²SCAN than its usual form), ferromagnetic fcc Ni and fcc Rh.", "Our list of phases has no other structure of this formula, so none was compared.", "r²SCAN can give a metal moments that are too large, or that the real one lacks, and can choose the wrong order."], "caution": "Some of these results are doubtful; see the notes after them.", "values": {"formation_energy_eV_per_atom": -0.453, "energy_above_hull_meV_per_atom": 64, "cohesive_energy_eV_per_atom": 5.22, "band_gap_eV": 0.0, "states_at_fermi_level_per_eV_per_atom": 1.07, "unenhanced_sommerfeld_coefficient_mJ_per_K2_per_mol_of_atoms": 2.53, "density_g_per_cm3": 7.11, "volume_Å3_per_atom": 13.74, "magnetic_order": "ferromagnetic", "kind_of_order_is_decided_in_this_method": false, "net_moment_μB_per_formula_unit": 1.61, "dimensions_of_bonding": 3, "is_polar": false, "nearest_neighbours_Å": {"Ti–Ni": 2.52, "Ti–Rh": 2.65}, "neighbours": {"Ti1": "5 Ni (4 at 2.52 and 1 at 2.54 Å), 3 Rh at 2.65 Å and 6 Ti (3 at 3.02 and 3 at 3.15 Å)", "Ti2": "7 Ni (3 at 2.57, 1 at 2.71 and 3 at 2.73 Å), 1 Rh at 2.74 Å and 6 Ti (3 at 2.90 and 3 at 3.02 Å)", "Ni1": "8 Ti (2 at 2.52 and 6 at 2.57 Å) [cube]", "Ni2": "8 Ti at 2.52 to 2.73 Å and 3 Rh at 2.91 Å", "Rh": "8 Ti (6 at 2.65 and 2 at 2.74 Å) and 6 Ni at 2.91 Å"}, "shortest_distances_of_other_pairs_Å": {"Ni–Ni": 3.13}, "lowest_mixture_of_other_formulas": [{"formula": "TiNi", "space_group": "Cmcm", "share_of_atoms": 0.375, "formation_energy_eV_per_atom": -0.4, "structure_is_from": "the Materials Project"}, {"formula": "Ti2Rh", "space_group": "I4/mmm", "share_of_atoms": 0.375, "formation_energy_eV_per_atom": -0.667, "structure_is_from": "the Materials Project"}, {"formula": "TiNi3", "space_group": "P6_3/mmc", "share_of_atoms": 0.25, "formation_energy_eV_per_atom": -0.465, "structure_is_from": "the Materials Project"}], "energy_above_that_mixture_meV_per_atom": 64}, "structure": {"cell": {"a": 4.256, "c": 21.025}, "sites": [["Ti", "6c", 0, 0, 0.1198], ["Ti", "6c", 0, 0, 0.3698], ["Ni", "3a", 0, 0, 0], ["Ni", "6c", 0, 0, 0.2408], ["Rh", "3b", 0, 0, 0.5]], "relaxed_in": "r²SCAN", "before_relaxation": {"source": "a calculated one from the Alexandria database", "space_group": "R-3m", "cell": {"a": 4.288, "c": 21.108}, "sites": [["Ti", "6c", 0, 0, 0.1207], ["Ti", "6c", 0, 0, 0.3712], ["Ni", "3a", 0, 0, 0], ["Ni", "6c", 0, 0, 0.244], ["Rh", "3b", 0, 0, 0.5]]}}, "notes_on_the_results": {"notes": ["Another state ties with parallel spins, which are shown by convention.", "In a separate calculation of its elastic constants at 0 K, a strain lowered the structure's energy, so it came out mechanically unstable. These values are for it undistorted.", "The magnetic order is undecided, since the lowest states are too close to rank with confidence."]}, "run_times": {"relaxation_and_ground_state": ["The learned potential PET-OMat, first guess at the structure, which DFT may not use (8 atoms): 9 s on 4 vCPUs (AMD EPYC).", "r²SCAN single point, 9 runs: from 7 s (8 atoms, 256 k-points, light settings) to 52 s (8 atoms, 864 k-points, spin-polarised) on 4 vCPUs (AMD EPYC), summing to 3.9 min.", "r²SCAN single point, 8 runs (16 atoms, spin-polarised): from 18 s (128 k-points, light settings) to 47 s (432 k-points) on 16 vCPUs (AMD EPYC), summing to 3.4 min.", "r²SCAN relaxation, 4 runs (spin-polarised): from 23 s (8 atoms, 392 k-points, 6 steps) to 93 s (16 atoms, 432 k-points, 5 steps) on 16 vCPUs (AMD EPYC), summing to 3.0 min.", "r²SCAN single point, 4 runs (spin-polarised, light settings): from 68 s (16 atoms, 128 k-points) to 1.8 min (8 atoms, 256 k-points) on 4 vCPUs (AMD EPYC), summing to 5.7 min.", "r²SCAN single point, 2 runs (16 atoms, 128 k-points, spin-polarised, light settings): 58 to 90 s each on 16 vCPUs (AMD EPYC).", "r²SCAN single point with band energies (8 atoms, 864 k-points, bands at 213 k-points, spin-polarised): 24 s on 16 vCPUs (AMD EPYC).", "Together these used 3.1 vCPU-hours."]}}